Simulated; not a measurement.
{"formula": "Sr2Zn3Ga5", "space_group": "P-4m2", "property": "orbital make-up of the electronic states", "method": {"name": "r²SCAN, with Löwdin's projections of the states", "program": "our DFT code", "known_error": "In our tests on 61 crystals, our DFT code and VASP agreed within 0.05 eV on a centre and 1 point on a share nine times in ten, but another choice of orbitals often changes a share by 10 to 60% of itself, and typically moves a centre by 0.1 eV, or by 0.3 for an early metal's d and 0.7 for a metal's p."}, "notes": ["Our DFT code projects the states on free atoms' orbitals, made orthogonal by Löwdin's method, and our own script averages over energy, so counts and shares are approximate.", "A shell's centre is the mean energy of the middle 80% of its filled states, over all its element's atoms, and its marks are the means around their 10% and 90% points. Its count includes its share of the bonds, so a formally empty shell has one too.", "In our tests against measurement (in arXiv:1505.05245 and arXiv:2007.11150), r²SCAN put the d states of Zn and Cd 1.6 to 3.2 eV too high.", "Energies are from the Fermi level, and states are counted down to −17 eV. A shell may have gaps between its marks, so its centre is a mean and needn't be a level. Weight in a distant band can pull a mark far out, and the centre too.", "Densities of states are of both spins, and are converged to about 5%, except beside narrow peaks and in dips. Those at the Fermi level are averaged over about 0.1 eV, so beside a steep edge they take in its tail.", "The rest of the states lies in shells that aren't named, such as most elements' outer s, or in no orbital, as between the atoms. Most metals' empty p shells aren't projected on, so their neighbours' counts and shares take in part of that weight.", "The empty d shell of Sr is projected on for the shares, and not for the counts.", "The d shell of Sr is wide enough to take in part of the neighbours' states, so its weight at the Fermi level can be too high."], "structure": {"cell": {"a": 4.335, "c": 10.842}, "sites": [["Sr", "2g", 0, 0.5, 0.2487], ["Zn", "1a", 0, 0, 0], ["Zn", "2g", 0, 0.5, 0.8716], ["Ga", "1b", 0.5, 0.5, 0], ["Ga", "1c", 0.5, 0.5, 0.5], ["Ga", "1d", 0, 0, 0.5], ["Ga", "2g", 0, 0.5, 0.6383]], "relaxed_in": "r²SCAN", "starting_structure": "a calculated one from the Alexandria database"}, "values": {"filled_shells": {"Zn 3d": {"electrons_per_atom": 10.0, "centre_eV": -7.47, "lower_mark_eV": -7.8, "upper_mark_eV": -7.0}, "Ga 4s": {"electrons_per_atom": 1.3, "centre_eV": -6.25, "lower_mark_eV": -9.5, "upper_mark_eV": -2.1}, "Ga 4p": {"electrons_per_atom": 2.6, "centre_eV": -2.99, "lower_mark_eV": -7.6, "upper_mark_eV": -0.6}}, "states_at_the_fermi_level_per_eV_per_atom": 0.35, "mean_states_per_eV_per_atom_in_ranges_from_the_fermi_level": {"−1.5 to 0 eV": 0.4, "−0.3 to 0 eV": 0.32, "0 to 0.3 eV": 0.32, "0 to 1.5 eV": 0.24}, "shares_at_the_fermi_level_percent": {"Ga 4p": 47, "Sr 4d": 24, "Ga 4s": 9, "Zn 3d": 1, "the rest": 19}, "states_at_the_fermi_level_per_eV_per_atom_of_its_element": {"Sr 4d": 0.42, "Zn 3d": 0.011, "Ga 4s": 0.062, "Ga 4p": 0.34}}, "ground_state": {"method": "r²SCAN", "program": "our DFT code", "energy_above_hull_meV_per_atom": 25, "magnetic_order": "none"}, "notes_on_the_results": {"notes": ["Within 1.5 eV of the Fermi level the density of states, per eV and atom and averaged over about 0.1 eV, is highest (0.50) at −0.65 eV. Within 1.5 eV of the Fermi level it is lowest (0.093) at +1.15 eV.", "The remaining notes are on the crystal's structure and ground state.", "Another structure of this formula, one from Alexandria in space group Ibam, lies 20 meV per atom below the crystal."]}, "run_times": {"this_property": ["Our DFT code, r²SCAN single point with density of states, 2 runs (10 atoms, 256 k-points, 1,350-point k-mesh for the density of states): 28 to 33 s each on 16 vCPUs (AMD EPYC).", "Of these, the runs added for the analysis of the shells (methods run: r²SCAN) used 8.8 vCPU-minutes.", "Of these, the runs added for the analysis of the Fermi level (methods run: r²SCAN) used 7.5 vCPU-minutes.", "A calculation may also rest on runs that weren't added for it."]}}